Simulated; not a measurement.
{"formula": "CrB", "space_group": "Cmcm", "property": "relaxed structure and ground state", "method": {"name": "r²SCAN+D4", "program": "dft", "in_general": "The crystal is relaxed with density functional theory in a plane-wave PAW code, using r²SCAN+D4, with spin. That is r²SCAN, a meta-GGA functional, with the D4 correction for dispersion forces. DFT starts from a learned potential's guess (PET-MAD or PET-OMat) where that lies near the starting structure, and from the starting structure too where the guess goes far. A few collinear magnetic orders are tried wherever a moment survives, and the relaxation keeps the starting symmetry unless such an order lowers it. All this is at 0 K, for perfectly ordered crystals, without zero-point energy, spin–orbit coupling or a Hubbard U. D4 adds an attraction between pairs of atoms, whose strength goes by their elements, their numbers of neighbours and their estimated charges, and a term for triples. For many elements the pairs' strength can change abruptly with the number of neighbours, which put steps of up to 40 meV per atom in the energies of their measured crystals as we scaled the cells. Such steps turned up with Be, Na, Mg, K, Ca, Cr, Mn, Fe, Co, Ni, Rb, Sr, Tc, Ru, Pd, In, Sn, Cs, Ba, Eu, Re, Os, Tl and Pb, though seldom with some of them. Smaller ones, of up to about 7 meV per atom, also turned up with some of the other elements, most often Mo and W.", "caveats": ["In our tests, without D4, r²SCAN made most magnetic metals' net moments too large, a few by over half. A weak moment can be several times too large, and even a large one may not be real.", "r²SCAN puts the magnetic metals Cr, Fe and Co too low in energy beside many of their compounds, so one that has been made can seem unstable, most of all where that element is among its competing phases. In our tests, the formation energies of CoSb, Co₂P, Zr₂Co, HfCo₂, FeGe, FeSi and Cr₃Si lay about 0.1 to 0.2 eV per atom above measured ones, but those of Pt's alloys with Cr or Fe (CrPt₃, FePt, FePt₃ and Fe₃Pt) lay about as far below."]}, "notes": ["r²SCAN puts the magnetic metals Cr, Fe and Co too low in energy beside many of their compounds, so one that has been made can seem unstable, most of all where that element is among its competing phases. In our tests, the formation energies of CoSb, Co₂P, Zr₂Co, HfCo₂, FeGe, FeSi and Cr₃Si lay about 0.1 to 0.2 eV per atom above measured ones, but those of Pt's alloys with Cr or Fe (CrPt₃, FePt, FePt₃ and Fe₃Pt) lay about as far below.", "In our tests, without D4, r²SCAN made most magnetic metals' net moments too large, a few by over half. A weak moment can be several times too large, and even a large one may not be real.", "The dispersion term of r²SCAN+D4 can change abruptly with an atom's number of neighbours. As we scaled measured crystals' cells, this put steps of up to 41 meV per atom in the energies of some with Cr. We didn't check this crystal or its elements' references for such a step. One could make its cell and energy wrong."], "structure": {"cell": {"a": 2.895, "b": 7.786, "c": 2.903}, "sites": [["Cr", "4c", 0, 0.1453, 0.25], ["B", "4c", 0, 0.4349, 0.25]], "relaxed_in": "r²SCAN+D4", "starting_structure": "a measured one from the Crystallography Open Database", "before_relaxation": {"space_group": "Cmcm", "cell": {"a": 2.969, "b": 7.858, "c": 2.932}, "sites": [["Cr", "4c", 0, 0.1445, 0.25], ["B", "4c", 0, 0.435, 0.25]]}}, "values": {"volume_Å3_per_atom": 8.18, "density_g_per_cm3": 6.37, "formation_energy_eV_per_atom": -0.464, "band_gap_eV": 0.0, "magnetic_order": "antiferromagnetic", "net_spin_moment_μB_per_formula_unit": 0.0, "largest_atomic_spin_moment_μB": 0.54}, "measured": ["Measured at an unlisted temperature: a = 2.969 Å, b = 7.858 Å and c = 2.932 Å (Wyckoff, Crystal Structures, volume 1, 1963; COD 9008948). The relaxed volume is 4.3% smaller. In the measured cell, the relaxed fractional coordinates put every atom within 0.01 Å of its measured place."], "notes_on_the_results": {"notes": ["Relaxed CrB: space group Cmcm, 4 atoms in the primitive cell, 8.18 Å³ per atom, 6.37 g/cm³", "Neighbours: Cr has 7 B (4 at 2.14, 2 at 2.19 and 1 at 2.26 Å) and 10 Cr (4 at 2.62, 2 at 2.69 and 4 at 2.90 Å). B has 2 B at 1.77 Å (110° apart) and 7 Cr (4 at 2.14, 2 at 2.19 and 1 at 2.26 Å).", "Formation energy: −0.464 eV per atom, from antiferromagnetic bcc Cr (space group Im-3m) and α-rhombohedral B (space group R-3m).", "Magnetism: antiferromagnetic, with no net moment. Spins are opposed in half of the Cr–Cr pairs at 2.62 Å and in half at 2.69 Å. The spins form (001) layers 1.5 Å apart, two up and two down. The moments within atomic spheres, whose radii are about 0.4 of each atom's shortest bond and so grow with it, are Cr ±0.54 μB. DFT often gives a metal weak moments that the real one lacks, so these may not be real.", "This is the lowest state found from 16 collinear starts. On the structure relaxed from parallel spins, rougher runs with fewer k-points give the states these energies in meV per Cr, by the share of Cr–Cr pairs that are opposed: this order (half at 2.62 Å, half at 2.89 Å and none at 4.14 Å), −5.4; half at 2.62 Å, all at 2.89 Å and half at 4.14 Å, −2.0; no moments, 0. With each relaxed and with the full k-points, this state lies 5.7 meV per Cr below the state without moments.", "Band gap (r²SCAN+D4): none, so it is a metal. The density of states at the Fermi level, averaged over about 0.1 eV, is 0.53 per eV per atom."]}, "run_times": {"this_calculation": ["r²SCAN+D4 single point, 18 runs: from 4 s (4 atoms, 1,056 k-points, light settings) to 12 s (8 atoms, 432 k-points, spin-polarised, light settings) on 4 vCPUs (AMD EPYC), summing to 2.5 min.", "r²SCAN+D4 single point, 4 runs (8 atoms, spin-polarised): from 6 s (486 k-points, light settings) to 15 s (1,400 k-points) on 16 vCPUs (AMD EPYC), summing to 43 s.", "r²SCAN+D4 relaxation, 2 runs (4 atoms, 1,200 k-points): 10 s (6 steps) and 19 s (8 steps) on 4 vCPUs (AMD EPYC).", "r²SCAN+D4 relaxation, 7 runs: from 7 s (4 atoms, 972 k-points, spin-polarised, 9 steps) to 23 s (8 atoms, 1,400 k-points, spin-polarised, 6 steps) on 16 vCPUs, summing to 93 s.", "r²SCAN+D4 single point with band energies (8 atoms, 3,456 k-points, bands at 924 k-points, spin-polarised): 24 s on 16 vCPUs (AMD EPYC).", "Together these used 54 vCPU-minutes."]}}